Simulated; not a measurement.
{"formula": "K4Ac3US8", "space_group": "R-3m", "property": "effective masses", "method": {"name": "r²SCAN+rVV10 without spin–orbit coupling or phonons, as the bare bands' conductivity masses, averaged over each edge's carriers at 300 K", "program": "The DFT code and BoltzTraP2 26.3.1"}, "notes": ["A carrier's mass is the harmonic mean over directions.", "The distance to the next band is the least at one k-point, among the states within 0.1 eV of the edge.", "The masses are averaged over magnetic domains.", "The moments are held in their order, which a real crystal may have lost at 300 K. Another order, even of nearly the same energy, can halve or double a heavy mass.", "Values are capped at 50 mₑ. A heavier mass is only rough, and the interpolation's noise can make it far too light.", "The calculated cell is nearly 8 copies of a smaller one. That folds the bands, so the next band can be the same one, brought from another wavevector.", "In reality an actinide's 5f bands are much changed by spin–orbit coupling and by correlation, which are left out, so the figures for any edge that is made of them are only a rough guide.", "The remaining notes are on the crystal's structure and ground state.", "A partly filled 5f shell has several states in r²SCAN, and a calculation can end in one that is up to 0.1 eV per atom above the lowest, with another gap and another ranking of the magnetic orders.", "The ground state's moments on uranium are the spins alone, without the orbital moments that spin–orbit coupling brings. The real moments on uranium, and their order, may be quite different, or they may vanish.", "r²SCAN puts the filled 5f levels of uranium too high and the empty ones too low, so the real gap may be much wider than r²SCAN's.", "With spin–orbit coupling a gap in r²SCAN+rVV10 is usually too narrow, so it needn't be nearer the real one than the gap without.", "r²SCAN+rVV10 can choose the wrong magnetic order, or give one to a crystal that really has none."], "caution": "Some of these results are doubtful; see the notes after them.", "structure": {"cell": {"a": 8.691, "c": 21.868}, "sites": [["K", "3a", 0, 0, 0], ["K", "9e", 0.5, 0, 0], ["Ac", "9d", 0.5, 0, 0.5], ["U", "3b", 0, 0, 0.5], ["S", "6c", 0, 0, 0.2404], ["S", "18h", 0.1605, 0.8395, 0.5714]], "relaxed_in": "r²SCAN+rVV10", "starting_structure": "a calculated one from the Alexandria database"}, "values": {"electron_mass_mₑ": 0.63, "electron_masses_by_direction_mₑ": {"in the ab plane": 0.57, "along c": 0.82}, "electron_density_of_states_mass_mₑ": 0.61, "effective_density_of_conduction_states_at_300_K_per_cm3": 1.2e+19, "distance_to_the_next_conduction_band_of_its_spin_eV": 0.07, "hole_mass_mₑ": 4.0, "hole_masses_by_direction_mₑ": {"in the ab plane": 2.7, "along c": "over 50"}, "hole_density_of_states_mass_mₑ": 5.7, "effective_density_of_valence_states_at_300_K_per_cm3": 3.4e+20, "distance_to_the_next_valence_band_of_its_spin_eV": 0.0}, "ground_state": {"method": "r²SCAN+rVV10", "program": "dft", "energy_above_hull_meV_per_atom": 12, "magnetic_order": "antiferromagnetic", "kind_of_order_is_decided_in_this_method": false}, "notes_on_the_results": {"notes": ["Holes: 2.72 mₑ in the ab plane and 170 along c, with a harmonic mean of 4.05. Their density-of-states mass, with all bands and valleys, is 5.66 mₑ. At the edge's own wavevector, the next band of its spin lies 0.09 eV lower. Among the states within 0.1 eV of the edge, that vertical distance falls to zero.", "The gap of these bands, 0.50 eV, is well under HSE06's, 1.34, so their edges may be other states than the real ones, or have other shapes.", "The remaining notes are on the crystal's structure and ground state.", "The magnetic order is undecided, since the lowest states are too close to rank with confidence. The spins lie 8.7 Å or more apart and hardly couple, so they would be paramagnetic at all but the lowest temperatures.", "The gap depends on the order: in r²SCAN+rVV10 and on the same k-points, another state, with a net moment of 3.0 μB per formula unit, has a gap that is 0.09 eV narrower.", "The ground state's band edges weren't searched for again with spin–orbit coupling, so its gap with that may be too wide."], "on_the_method": {"known_error": "We have no test on magnets or on bands as narrow as its holes', whose masses depend strongly on the functional, and whose real carriers often hop as small polarons."}}, "run_times": {"this_property": ["r²SCAN+rVV10 single point with band energies, 6 runs (32 atoms, 54 k-points, spin-polarised): from 3.3 min (bands at 5 k-points) to 17 min (bands at 320 k-points) on 16 vCPUs (Intel Xeon), summing to 59 min.", "BoltzTraP2, band interpolation and Boltzmann transport (32 atoms, 14 bands, 391 irreducible k-points): 8 s on 4 vCPUs (Intel Xeon).", "Together these used 16 vCPU-hours."]}}